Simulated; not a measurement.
{"formula": "YPdSb", "space_group": "F-43m", "property": "point defect", "of": {"defect": "N on Sb's site"}, "method": {"name": "r²SCAN supercell at one k-point, searched from several starting structures in PBEsol, corrected for its size, and set against HSE06's band edges", "program": "VASP 6.6.1, with our DFT code for the band edges and the permittivity, and pydefect 0.10.1 for the correction"}, "notes": ["N₂ is taken as no richer than at 1000 K and 1 bar, and all else is at 0 K."], "caution": "Some of these results are doubtful; see the notes after them.", "values": {"host_band_gap_eV": 0.43, "stable_charges": [0, -1], "transition_levels": [{"charges": "0/-1", "above_valence_band_eV": 0.11, "below_conduction_band_eV": 0.33}], "formation_energy_with_fermi_level_at_valence_band_top_eV": {"0": 4.2, "-1": 4.31, "-2": 4.83}, "formation_energy_with_fermi_level_in_mid_gap_eV": 4.09, "growth_for_these_energies": {"favours_the_defect": "most", "chemical_potentials_from_elements_at_0_K_eV": {"N": -1.3, "Sb": -0.8}, "in_equilibrium_with": ["solid YN from the Materials Project", "solid Pd₈Sb₃ from the Materials Project", "solid Y₃Pd₁₃Sb₂ from our own calculations"]}, "unpaired_electrons": {"0": 0, "-1": 1}}, "structure": {"cell": {"a": 6.575}, "sites": [["Y", "4a", 0, 0, 0], ["Pd", "4c", 0.25, 0.25, 0.25], ["Sb", "4b", 0.5, 0.5, 0.5]], "relaxed_in": "r²SCAN", "starting_structure": "a calculated one from the Materials Project"}, "ground_state": {"method": "r²SCAN", "program": "our DFT code", "energy_above_hull_meV_per_atom": 0, "magnetic_order": "none"}, "notes_on_the_results": {"notes": ["Charges from +2 to −2 were calculated, in a supercell of 48 atoms whose images lie 11.4 Å apart. There, at one mean-value k-point, away from Γ, VASP relaxed 19 defect structures with PBEsol, and then, with r²SCAN, the best at each charge that the defect held. A relaxation stops, often at its first step in the second functional, once it is predicted to gain under 4 meV more in the first or 8 meV in the second, and that gain is counted. One that runs out of steps may have up to 50 meV left. The size correction (after Kumagai and Oba) uses a static permittivity of 18.0.", "Aligned by the mean electrostatic potential, HSE06's valence-band top lies 0.12 eV below r²SCAN's, and its conduction-band bottom 0.01 eV above r²SCAN's, whose gap is 0.30 eV with the supercell's settings. These values leave out spin–orbit coupling, which narrows the ground state's gap by 0.08 eV. Unless it is said below, a deep level stays put while those edges move, so its depth changes by that edge's shift.", "At a charge of 0, it has 3 Y at 2.27 Å and 1 Pd at 2.96 Å, where Sb had 4 Pd at 2.85 Å and 6 Y at 3.29 Å (of which 3 Y are now 4.18 Å away and 3 Pd are now 3.06 to 4.26 Å away), and lies 1.2 Å off the site. At a charge of −1, with one unpaired electron and 70% of the atoms' spin on four Y, one Pd and one N, it has 3 Y at 2.24 Å and 1 Pd at 2.91 Å, where Sb had 4 Pd at 2.85 Å and 6 Y at 3.29 Å (of which 3 Y are now 4.16 to 4.26 Å away and 3 Pd are now 3.12 to 4.33 Å away), and lies 1.4 Å off the site.", "With the Fermi level at the valence-band top, the formation energy is 6.22 eV at a charge of +2 and 5.54 eV at +1. By these runs those charges are never stable, and in a larger cell the defect may not keep them.", "At a charge of −2, where it isn't stable, the last carriers may be the band's own, which only so small a cell holds near the defect. An electron that might trap itself beside it wasn't sought. Only the nearest neighbours are listed, so longer bonds may be left out.", "The remaining notes are on the crystal's structure and ground state.", "Without spin–orbit coupling, a narrow gap in r²SCAN of a compound of Sb, Te, Hg or Tl can be too wide as well as too narrow."], "on_the_method": {"known_error": "This sort of defect wasn't checked systematically, but donors' levels deeper than 0.1 eV were 0.4 eV from measured ones on average, and anion vacancies' 0.6 eV; formation energies were 0.5 eV off for Schottky and Frenkel pairs, nearly all in halides, and a like calculation of neutral oxygen vacancies was 0.8 eV off."}}, "run_times": {"this_property": ["Our DFT code, r²SCAN single point (3 atoms, 5×5×5 k-mesh): 2 s on 4 vCPUs (AMD EPYC 9R45).", "Our DFT code, HSE06 single point with band energies (3 atoms, 6×6×6 k-mesh, bands at 1 k-point): 12 s on 16 vCPUs (AMD EPYC).", "Our DFT code, r²SCAN single point with band energies (3 atoms, 7×7×7 k-mesh, bands at 4 k-points): 3 s on 4 vCPUs (AMD EPYC).", "Our DFT code, r²SCAN DFPT Γ-point phonons, permittivity and Born charges with their ground state (3 atoms, 7×7×7 k-mesh, further k-points of its own for the field's response): 26 s on 4 vCPUs (AMD EPYC).", "pydefect, finite-size charge corrections, 19 runs: 1 to 3 s each on 4 vCPUs, summing to 39 s.", "Its runs, timed or not, include those on the perfect crystal, and any on an element, but not those behind its hull of competing phases."]}}